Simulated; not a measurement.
{"property": "core-level binding energies and their shifts (XPS)", "surface": "bare Ru(0001)", "species": "What this step leaves on the surface.", "step": "Ligand's decomposition on a metal, on bare Ru(0001): first NH₂ is adsorbed alone; and in this step it breaks at its N–H bond", "equation": "NH₂* → NH* + H*", "notation": "A star marks what is bound to the surface.", "molecules": ["NH₃, ammonia"], "structure_from": "r²SCAN+rVV10 in our DFT code relaxed it, after a search with a learned potential. In that functional the step's energy is -0.70 eV, where a negative one is downhill. That doesn't show that the step occurs, and the product may have lower forms.", "series": ["Core levels after a step on several surfaces: first NH₂ is adsorbed alone; and in this step it breaks at its N–H bond, changing the surface"], "slab": "The slab was cut from the bulk crystal, with 4 atomic layers. The lowest 2 are held at the bulk's places. Here its cell has 64 Ru, N and 2 H in all, on 1.01 nm², which makes 0.99 of the added species per nm².", "definition": "A binding energy is the energy that takes one electron out of that atom's core shell, with the other electrons relaxed and the nuclei held, as in the main line of an X-ray photoelectron spectrum (XPS). It counts from the Fermi level. For a shift from a gas, the clean face's work function is added. A shift is this line less the other, so that a positive one is a higher binding energy. Its initial-state part is the change in the depth of the shell's Kohn–Sham level without a hole, and its final-state part is the rest, which is negative where the hole is better screened. Satellites, multiplets and vibrations are left out.", "method": "Plane-wave PAW DFT in VASP 6.6.1, in r²SCAN, RPBE and PBEsol, all on that one structure, with a cutoff of 450 eV, real-space projectors, Gaussian smearing of 0.15 eV, a shifted 3×3 mesh, and the Coulomb kernel cut off across the vacuum. The PAW files are Ru, N_GW and H. Each energy is the difference of two self-consistent total energies, with and without the hole (ΔSCF). The hole is spherical and has no spin, and the rest of the core is frozen. The runs have no spin. The electron goes to the Fermi level. Our own classical correction, for a charge and its mirror image with the calculated dipole, takes out the repulsion of the hole's periodic images. Charges are Bader's, from critic2, and count the hole's own. They're only a rough guide to a shift, since a hole makes its atom's basin swell, and the border between two atoms of one element moves easily. So a species' gain of Bader electrons overstates what the hole draws from the slab, most of all where its atom is bonded to the surface. A bond here is a distance within about 0.4 Å of the sum of two covalent radii.", "scale": "The calculation gives only differences, so each functional is made to match one measured line of each element, which no shift depends on: N 1s at 405.52 eV in NH3 gas (as given by Jana and Herbert, 2023); Ru 3d5/2 at 280 eV from the Fermi level in ruthenium (as given by the X-Ray Data Booklet).", "known_errors": "Our lab check was on faces of metals, clean and with atoms or small molecules. r²SCAN missed 19 measured shifts of the substrate's own top atoms by 0.07 eV on average, or 20% of their mean size (RPBE by 0.06 eV and PBEsol by 0.06 eV), and by 0.1 at most, and had the right sign in 15 of the 15 of 0.2 eV or more. It missed 34 binding energies by 0.20 eV on average, or 0.05% (RPBE by 0.26 eV and PBEsol by 0.27 eV), and by 0.7 at most. In a change of those from one species or surface to another it missed by 0.29 eV, or 23% of the changes' mean size. That met our own marks. On the molecules by which we chose the PAW files, r²SCAN's shifts differed on average from those of all-electron PySCF, whose whole core relaxes, by 0.04 eV for N (1%; 8 molecules; 0.02 eV in the final-state part alone) and 0.34 eV for Ru (5%; 3 molecules; 0.07 eV in the final-state part alone). In tests on Al, Cu or Ru, a line moved by 0.02 eV on average and 0.07 at most with the holes twice as far apart, at the same coverage (6 holes, in PBEsol); by 0.01 eV on average and 0.02 at most with a finer k-mesh (6 holes, in PBEsol); by 0.04 eV on average and 0.14 at most with a cutoff of 600 eV and exact projectors (6 holes, in r²SCAN). At the top of a tall species the holes' distance moved one by 0.11 eV. No thicker slab of a metal was tested. No shift of a surface species from a free molecule was checked against measurements, and such a one also has the error of the face's vacuum level. The lines are for this coverage, and include the field of the species in the other cells. In three PBEsol tests outside metals, a quarter of the coverage moved a line by 0.14 to 0.37 eV, or 14 to 27% of the species' change to the vacuum level. A line also depends on its structure: bonds 0.02 Å shorter moved one molecule's Hf 4f by 0.22 eV.", "substrate": {"about": "Its own lines are of a hole in a supercell of 96 atoms of the bulk crystal, at the slab's calculated lattice. The scales' crystals have lattices of their own, so even a pure metal's line can differ a little from the one that sets its scale.", "binding_energy_eV": {"Ru 3d5/2": {"r²SCAN": 279.99, "RPBE": 280.0, "PBEsol": 279.99}}, "clean_face's_work_function_eV": {"r²SCAN": 5.05, "RPBE": 4.87, "PBEsol": 5.17}, "work_function_with_the_species_in_r²SCAN_eV": 4.75}, "lines": [{"line": "N 1s", "atom": "N1", "which_is": "N in NH, bonded to H, and to 3 Ru of the surface", "atoms_like_it_with_itself": 1, "bond_lengths_ang": {"H": [1.02], "surface Ru": [2.0, 2.0, 2.01]}, "height_over_the_clean_face's_outermost_heavy_atom_ang": 1.2, "binding_energy_eV": {"r²SCAN": 397.6, "RPBE": 397.7, "PBEsol": 397.86}, "shifts": [{"from": "free NH3's N bonded to 3 H", "eV": {"r²SCAN": -2.87, "RPBE": -2.95, "PBEsol": -2.48}, "initial-state_part_in_r²SCAN_eV": 2.51, "final-state_part_in_r²SCAN_eV": -5.38}], "in_r²SCAN": {"bader_charge_without_and_with_the_hole_e": [-1.09, -1.14], "species'_gain_of_bader_electrons_with_the_hole": 0.86, "correction_for_the_hole's_images_already_included_eV": 0.0}}, {"line": "Ru 3d5/2", "atom": "Ru2", "which_is": "surface Ru bonded to H and 9 Ru, and to N of the species", "atoms_like_it_with_itself": 1, "bond_lengths_ang": {"H": [1.84], "Ru": "2.61 to 2.83", "species N": [2.01]}, "height_over_the_clean_face's_outermost_heavy_atom_ang": 0.1, "binding_energy_eV": {"r²SCAN": 279.93, "RPBE": 279.93, "PBEsol": 279.92}, "shifts": [{"from": "the substrate's own line", "eV": {"r²SCAN": -0.06, "RPBE": -0.07, "PBEsol": -0.07}, "initial-state_part_in_r²SCAN_eV": -0.01, "final-state_part_in_r²SCAN_eV": -0.05}], "in_r²SCAN": {"bader_charge_without_and_with_the_hole_e": [0.25, -0.07], "correction_for_the_hole's_images_already_included_eV": 0.0}}, {"line": "Ru 3d5/2", "atom": "Ru3", "which_is": "surface Ru bonded to H and 9 Ru", "atoms_like_it_with_itself": 2, "bond_lengths_ang": {"H": [1.93], "Ru": "2.58 to 2.72"}, "height_over_the_clean_face's_outermost_heavy_atom_ang": 0.0, "binding_energy_eV": {"r²SCAN": 279.72, "RPBE": 279.72, "PBEsol": 279.72}, "shifts": [{"from": "the substrate's own line", "eV": {"r²SCAN": -0.28, "RPBE": -0.28, "PBEsol": -0.27}, "initial-state_part_in_r²SCAN_eV": -0.21, "final-state_part_in_r²SCAN_eV": -0.07}], "in_r²SCAN": {"bader_charge_without_and_with_the_hole_e": [0.01, -0.27], "correction_for_the_hole's_images_already_included_eV": 0.0}}, {"line": "Ru 3d5/2", "atom": "Ru4", "which_is": "surface Ru bonded to 9 Ru, and to N of the species", "atoms_like_it_with_itself": 2, "bond_lengths_ang": {"Ru": "2.59 to 2.86", "species N": [2.0]}, "height_over_the_clean_face's_outermost_heavy_atom_ang": 0.1, "binding_energy_eV": {"r²SCAN": 279.91, "RPBE": 279.9, "PBEsol": 279.91}, "shifts": [{"from": "the substrate's own line", "eV": {"r²SCAN": -0.08, "RPBE": -0.09, "PBEsol": -0.08}, "initial-state_part_in_r²SCAN_eV": -0.02, "final-state_part_in_r²SCAN_eV": -0.06}], "in_r²SCAN": {"bader_charge_without_and_with_the_hole_e": [0.17, -0.14], "correction_for_the_hole's_images_already_included_eV": 0.0}}], "agreement_of_the_functionals": {"shifts_whose_sign_they_agree_on": 2, "shifts_whose_sign_they_disagree_on": 0, "other_shifts_within_0.1_eV_of_zero_in_one_or_more": 2, "their_mean_span": "0.12 eV, or 15% of the shifts' mean size"}, "clean_face's_top_atoms'_binding_energies_in_r²SCAN_eV": ["Ru bonded to 9 Ru, 0.0 Å deep: 279.65", "Ru bonded to 12 Ru, 2.0 Å deep: 280.16"], "structure": {"about": "In Å, with z along the outward normal. The atoms with lines are numbered, and the rest of the species and the slab's nearest atoms follow.", "cell_ang": [[10.788, 0.0, 0.0], [-5.394, 9.343, 0.0], [0.0, 0.0, 19.0]], "atoms": ["N1 0.00 0.00 0.00", "Ru2 0.00 1.65 -1.14", "Ru3 1.36 3.92 -1.21", "Ru4 -1.43 -0.79 -1.15", "H 0.00 -0.01 1.02", "H 0.00 3.15 -0.08", "Ru 1.43 -0.79 -1.15", "Ru 1.34 2.37 -3.27", "Ru -1.35 -2.29 -3.26", "Ru 0.00 4.70 -3.28", "Ru 2.70 4.70 -3.28", "Ru -2.69 0.02 -3.27", "Ru -2.69 -3.06 -1.23", "Ru -4.02 -0.75 -1.23", "Ru -1.34 2.37 -3.26", "Ru -1.36 3.92 -1.21", "Ru 4.03 3.93 -1.23", "Ru 2.75 1.61 -1.24", "Ru 0.00 0.03 -3.32", "Ru 0.00 6.27 -1.23", "Ru 0.00 -3.13 -1.23", "Ru -2.75 1.61 -1.24"]}, "run_times": ["the ground state of a slab in VASP, in PBEsol and then RPBE and then r²SCAN (67 atoms): 1,124 s on 16 vCPUs (Intel Xeon).", "a core hole of a slab in VASP, in PBEsol and then RPBE and then r²SCAN, 4 runs (67 atoms): 863 to 1,651 s each on 16 vCPUs (AMD EPYC, Intel Xeon)."]}